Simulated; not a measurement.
{"formula": "Ir", "space_group": "Fm-3m", "property": "the elastic constants, and the bulk, shear and Young's moduli", "method": {"name": "small strains, starting from the crystal as relaxed in r²SCAN+D3", "program": "our DFT code", "run_in": "r²SCAN+D3", "as_run": ["Our DFT code strained the relaxed crystal, in r²SCAN+D3."], "in_general": "The cell is strained slightly along each independent direction, its atoms are relaxed, and the elastic constants are read from the stresses, in the ground state's own method and magnetic order. The moduli are Hill's means for a dense polycrystal at 0 K. They say how a perfect crystal gives at first, and nothing of when it yields or breaks. Our DFT code, VASP or ABINIT gives the forces and stresses, and our own scripts fit the constants to them. Outside our DFT code they also relax the atoms, and they correct VASP's stress for its cutoff."}, "notes": ["Our DFT code strained the relaxed crystal, in r²SCAN+D3."], "structure": {"cell": {"a": 3.831}, "sites": [["Ir", "4a", 0, 0, 0]], "relaxed_in": "r²SCAN+D3", "starting_structure": "a measured one from the Crystallography Open Database"}, "values": {"bulk_modulus_in_GPa": 392, "shear_modulus_in_GPa": 248, "Young's_modulus_in_GPa": 614}, "notes_on_the_results": {"notes": ["Elastic constants in GPa (atoms relaxed under strains of about 2%): C₁₁ = 655, C₁₂ = 260, C₄₄ = 289.", "A polycrystal, by Hill's mean: bulk modulus 392 GPa, shear modulus 248 GPa, Young's modulus 614 GPa, Poisson's ratio 0.24."]}, "run_times": {"this_calculation": ["Our DFT code, r²SCAN+D3 relaxation in a fixed cell for the elastic constants, 2 runs (1 atom, 30×30×30 k-mesh, 1 step): 5 to 6 s each on 16 vCPUs (AMD EPYC)."]}}